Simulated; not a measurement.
{"formula": "Ba3SrO4", "space_group": "Cmmm", "property": "point defect", "of": {"defect": "Cl on O's site", "site": ["O", "4h", 0.2595, 0, 0.5]}, "method": {"name": "r²SCAN supercell at one k-point, searched from several starting structures in PBEsol, relaxed in VASP, given its energies by single points in our DFT code, corrected for its size, and set against HSE06's band edges", "program": "VASP 6.6.1 for the supercells' structures, with our DFT code for their energies, our DFT code for the band edges and the permittivity, and pydefect 0.10.1 for the correction", "known_error": "Twenty donors' levels were 0.15 eV from measured ones on average, but the seven deeper than 0.1 eV were 0.4 off and the worst 1.4; formation energies were 0.5 eV off for Schottky and Frenkel pairs, nearly all in halides, and a like calculation of neutral oxygen vacancies was 0.8 eV off. All those tests but the oxygen vacancies' had VASP's energies for the supercells, and not our DFT code's. The cells weren't relaxed again in our DFT code, which would usually change the energies only slightly."}, "notes": ["Charges from +1 to −1 were calculated, in a supercell of 48 atoms whose images lie 10.2 Å apart. There, at one mean-value k-point, away from Γ, VASP relaxed eleven defect structures with PBEsol, and then, with r²SCAN, the best at each charge that the defect held. A relaxation stops, often at its first step in the second functional, once it is predicted to gain under 4 meV more in the first or 8 meV in the second, and that gain is counted. One that runs out of steps may have up to 50 meV left. The size correction (after Kumagai and Oba) uses a static permittivity of 49 to 64 by axis. Of two sites it is on the one that is lowest at a charge of +1, by 0.14 eV in PBEsol. Its other charges were started only there, and on another site its levels may differ.", "The remaining notes are on the crystal's structure and ground state.", "The gap in r²SCAN is typically 20 to 30% too narrow, by our tests."], "caution": "Some of these results are doubtful; see the notes after them.", "structure": {"cell": {"a": 7.719, "b": 10.903, "c": 3.853}, "sites": [["Ba", "2a", 0, 0, 0], ["Ba", "4f", 0.25, 0.25, 0.5], ["Sr", "2b", 0.5, 0, 0], ["O", "4h", 0.2595, 0, 0.5], ["O", "4i", 0, 0.2559, 0]], "relaxed_in": "r²SCAN", "starting_structure": "a calculated one from the Alexandria database"}, "values": {"host_band_gap_eV": 3.4, "stable_charges": [1, 0], "further_charges_may_be_stable": true, "transition_levels": [{"charges": "+1/0", "above_valence_band_eV": 3.4, "below_conduction_band_eV": 0.0, "kind": "shallow donor"}], "formation_energy_with_fermi_level_at_valence_band_top_eV": {"+1": -2.23, "0": 1.16}, "formation_energy_with_fermi_level_in_mid_gap_eV": -0.53, "growth_for_these_energies": {"favours_the_defect": "most", "chemical_potentials_from_elements_at_0_K_eV": {"Cl": -4.55, "O": -5.46}, "in_equilibrium_with": ["the phases into which the crystal would decompose, in its place", "solid BaO from the Materials Project", "solid Ba₂O from our own calculations", "solid Ba₂OCl₂ (structure by analogy)"]}}, "ground_state": {"method": "r²SCAN", "program": "our DFT code", "energy_above_hull_meV_per_atom": 24, "magnetic_order": "none"}, "notes_on_the_results": {"notes": ["Aligned by the mean electrostatic potential, HSE06's valence-band top lies 0.73 eV below r²SCAN's, and its conduction-band bottom 0.31 eV above r²SCAN's, whose gap is 2.36 eV with the supercell's settings. Unless it is said below, a deep level stays put while those edges move, so its depth changes by that edge's shift.", "The formation energies and levels are from single points in our DFT code with r²SCAN, at the same k-point, on the structures that VASP relaxed: the perfect cell's and the defect's at a charge of +1. The elements' energies are our DFT code's too, as the chemical potentials are. The structures, the spins, the orbitals that decide which states count and the band masses are VASP's. So are r²SCAN's own gap and band edges above.", "The level (+1/0) is shallow: no deeper state of its electron was found by a search that began in PBEsol, and a hydrogen-like model with a calculated band mass of 0.5 free-electron masses binds it by under 0.01 eV.", "At a charge of +1, it has 2 Sr at 2.87 Å and 4 Ba at 2.95 to 3.08 Å, where O had 2 Sr at 2.68 Å and 4 Ba at 2.73 to 2.78 Å.", "These energies put the crystal 24 meV per atom above its competing phases of other formulas, which is within the functional's error, so it is taken as level with them, which narrows the chemical potentials' range or fixes them.", "At a charge of −1 the extra electrons spread widely from each of the search's usual starting structures that settled in PBEsol, whose conduction band lies too low. So four distorted starting structures were relaxed again at a k-point where that band lies 0.61 eV higher. None gave a settled structure with those electrons localised in the gap. A DX centre isn't ruled out.", "Cl₂ and O₂ are taken as no richer than at 1000 K and 1 bar, and all else is at 0 K. With the Fermi level less than 2.23 eV above the valence-band top its energy is below zero, so it would form until it had pushed the Fermi level back.", "Only the nearest neighbours are listed, so longer bonds may be left out. HSE06 often makes so wide a gap too narrow, by a few tenths of an eV or, in the widest, by over 2 eV, so levels may lie further from one edge or both than is given, and one just inside the true gap may be missed. The edges' error also passes into the formation energies of charged states, and of those with a shallow or localised carrier."]}, "run_times": {"this_property": ["Our DFT code, r²SCAN single point (8 atoms, 54 k-points): 5 s on 4 vCPUs (AMD EPYC).", "Our DFT code, HSE06 single point with band energies (8 atoms, 54 k-points, bands at 1 k-point): 27 s on 16 vCPUs (AMD EPYC).", "Our DFT code, r²SCAN single point with band energies (8 atoms, 128 k-points, bands at 4 k-points): 7 s on 4 vCPUs (AMD EPYC).", "Our DFT code, r²SCAN DFPT Γ-point phonons, permittivity and Born charges with their ground state (8 atoms, 96 k-points, further k-points of its own for the field's response): 20 s on 16 vCPUs (AMD EPYC).", "pydefect, finite-size charge corrections, 10 runs: 2 to 3 s each on 4 vCPUs (AMD EPYC), summing to 22 s.", "Our DFT code, r²SCAN single point, 2 runs (48 atoms, 1 k-point): 28 s and 40 s (charged cell) on 4 vCPUs (Intel Xeon).", "Its runs, timed or not, include those on the perfect crystal, and any on an element, but not those behind its hull of competing phases."]}}